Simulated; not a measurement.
{"series": "Core levels of the products of the adsorption of MeSH on bare oxides", "what_changes": "the oxide", "about": "These values are gathered from the members' own records, and the series may have further members that aren't given here. A pair of members is compared in the methods that have both. The methods disagree on it if two put it in opposite orders, each by more than any stated margin, and it's otherwise too close to tell if one is within that margin. Signs are counted likewise. A percentage is null where the mean size is within the margin. Agreement between methods doesn't show that they're right.", "quantities": [{"quantity": "S 2p3/2 binding energy from the clean face's vacuum level, in eV", "methods_and_checks": ["Plane-wave PAW DFT in VASP 6.6.1, as the difference of total energies with and without a core hole, corrected on a surface for the hole's periodic images. Each functional takes the same structure, which r²SCAN+rVV10 in our DFT code relaxed, mostly from a learned potential's proposal. Each element's binding energies are tied to one measured line, so the functionals' agreement on their size shows little, and it's their changes between members that test them. The runs have a frozen core, and on our test molecules r²SCAN's 2p shifts of Al, Si, P and S were on average 6 to 7% larger than all-electron PySCF's, by up to 0.6 eV, and some metals' were off by as large a share or more. A small shift whose initial- and final-state parts nearly cancel can be off by a larger one. A member with unlike atoms of an element gives the sort that its note names. Unless the quantity names an element, that atom can be of another element from one member to the next, as the one that binds comes first. Outside metals each face has its own zero, its vacuum level, so a change of binding energy between faces includes that of their potentials, and spectra wouldn't show it as it stands. Members can differ in their site and coverage, and their own records have the known errors."], "members": [{"member": "bare monoclinic ZrO₂(-111)", "note": "2p3/2 of S in CH3S, bonded to C, and to 2 Zr of the surface; its sort is unchecked against measurements", "r²SCAN": 166.65, "HSE06": 166.69, "PBEsol": 166.81}, {"member": "bare monoclinic HfO₂(-111)", "note": "2p3/2 of S in CH3S, bonded to C, and to 2 Hf of the surface; its sort is unchecked against measurements", "r²SCAN": 166.78, "HSE06": 166.8, "PBEsol": 166.92}], "agreement": {"margin": 0.1, "all methods": {"on_each_member's_sign": {"agree": 2, "disagree": 0}, "on_each_pair's_order": {"agree": 1, "disagree": 0}}, "HSE06 against r²SCAN": {"on_each_member's_sign": {"agree": 2, "disagree": 0}, "on_each_pair's_order": {"agree": 1, "disagree": 0}, "mean_difference": 0.03, "mean_absolute_difference_as_percent_of_the_mean_size": 0.0, "mean_absolute_difference_in_changes_between_members_as_percent_of_their_mean_size": 15.4}, "PBEsol against r²SCAN": {"on_each_member's_sign": {"agree": 2, "disagree": 0}, "on_each_pair's_order": {"agree": 1, "disagree": 0}, "mean_difference": 0.15, "mean_absolute_difference_as_percent_of_the_mean_size": 0.1, "mean_absolute_difference_in_changes_between_members_as_percent_of_their_mean_size": 15.4}}}, {"quantity": "shift from free MeSH's S bonded to H and C, in eV", "methods_and_checks": ["Plane-wave PAW DFT in VASP 6.6.1, as the difference of total energies with and without a core hole, corrected on a surface for the hole's periodic images. Each functional takes the same structure, which r²SCAN+rVV10 in our DFT code relaxed, mostly from a learned potential's proposal. Each element's binding energies are tied to one measured line, so the functionals' agreement on their size shows little, and it's their changes between members that test them. The runs have a frozen core, and on our test molecules r²SCAN's 2p shifts of Al, Si, P and S were on average 6 to 7% larger than all-electron PySCF's, by up to 0.6 eV, and some metals' were off by as large a share or more. A small shift whose initial- and final-state parts nearly cancel can be off by a larger one. A member with unlike atoms of an element gives the sort that its note names. Unless the quantity names an element, that atom can be of another element from one member to the next, as the one that binds comes first. Outside metals each face has its own zero, its vacuum level, so a change of binding energy between faces includes that of their potentials, and spectra wouldn't show it as it stands. Members can differ in their site and coverage, and their own records have the known errors."], "members": [{"member": "bare monoclinic ZrO₂(-111)", "note": "2p3/2 of S in CH3S, bonded to C, and to 2 Zr of the surface; counted from free MeSH's S bonded to H and C; its sort is unchecked against measurements", "r²SCAN": -2.81, "HSE06": -2.78, "PBEsol": -2.69}, {"member": "bare monoclinic HfO₂(-111)", "note": "2p3/2 of S in CH3S, bonded to C, and to 2 Hf of the surface; counted from free MeSH's S bonded to H and C; its sort is unchecked against measurements", "r²SCAN": -2.68, "HSE06": -2.67, "PBEsol": -2.58}], "agreement": {"margin": 0.1, "all methods": {"on_each_member's_sign": {"agree": 2, "disagree": 0}, "on_each_pair's_order": {"agree": 1, "disagree": 0}}, "HSE06 against r²SCAN": {"on_each_member's_sign": {"agree": 2, "disagree": 0}, "on_each_pair's_order": {"agree": 1, "disagree": 0}, "mean_difference": 0.02, "mean_absolute_difference_as_percent_of_the_mean_size": 0.7, "mean_absolute_difference_in_changes_between_members_as_percent_of_their_mean_size": 15.4}, "PBEsol against r²SCAN": {"on_each_member's_sign": {"agree": 2, "disagree": 0}, "on_each_pair's_order": {"agree": 1, "disagree": 0}, "mean_difference": 0.11, "mean_absolute_difference_as_percent_of_the_mean_size": 4.0, "mean_absolute_difference_in_changes_between_members_as_percent_of_their_mean_size": 15.4}}}, {"quantity": "C 1s binding energy from the clean face's vacuum level, in eV", "methods_and_checks": ["Plane-wave PAW DFT in VASP 6.6.1, as the difference of total energies with and without a core hole, corrected on a surface for the hole's periodic images. Each functional takes the same structure, which r²SCAN+rVV10 in our DFT code relaxed, mostly from a learned potential's proposal. Each element's binding energies are tied to one measured line, so the functionals' agreement on their size shows little, and it's their changes between members that test them. The runs have a frozen core, and on our test molecules r²SCAN's 2p shifts of Al, Si, P and S were on average 6 to 7% larger than all-electron PySCF's, by up to 0.6 eV, and some metals' were off by as large a share or more. A small shift whose initial- and final-state parts nearly cancel can be off by a larger one. A member with unlike atoms of an element gives the sort that its note names. Unless the quantity names an element, that atom can be of another element from one member to the next, as the one that binds comes first. Outside metals each face has its own zero, its vacuum level, so a change of binding energy between faces includes that of their potentials, and spectra wouldn't show it as it stands. Members can differ in their site and coverage, and their own records have the known errors."], "members": [{"member": "bare monoclinic ZrO₂(-111)", "note": "1s of C in CH3S, bonded to 3 H and S; its sort is unchecked against measurements", "r²SCAN": 290.07, "HSE06": 290.08, "PBEsol": 290.04}, {"member": "bare monoclinic HfO₂(-111)", "note": "1s of C in CH3S, bonded to 3 H and S; its sort is unchecked against measurements", "r²SCAN": 290.15, "HSE06": 290.16, "PBEsol": 290.12}], "agreement": {"margin": 0.1, "all methods": {"on_each_member's_sign": {"agree": 2, "disagree": 0}, "on_each_pair's_order": {"agree": 0, "disagree": 0, "too_close_to_tell": 1}}, "HSE06 against r²SCAN": {"on_each_member's_sign": {"agree": 2, "disagree": 0}, "on_each_pair's_order": {"agree": 0, "disagree": 0, "too_close_to_tell": 1}, "mean_difference": 0.01, "mean_absolute_difference_as_percent_of_the_mean_size": 0.0, "mean_absolute_difference_in_changes_between_members_as_percent_of_their_mean_size": null}, "PBEsol against r²SCAN": {"on_each_member's_sign": {"agree": 2, "disagree": 0}, "on_each_pair's_order": {"agree": 0, "disagree": 0, "too_close_to_tell": 1}, "mean_difference": -0.03, "mean_absolute_difference_as_percent_of_the_mean_size": 0.0, "mean_absolute_difference_in_changes_between_members_as_percent_of_their_mean_size": null}}}, {"quantity": "shift from free MeSH's C bonded to 3 H and S, in eV", "methods_and_checks": ["Plane-wave PAW DFT in VASP 6.6.1, as the difference of total energies with and without a core hole, corrected on a surface for the hole's periodic images. Each functional takes the same structure, which r²SCAN+rVV10 in our DFT code relaxed, mostly from a learned potential's proposal. Each element's binding energies are tied to one measured line, so the functionals' agreement on their size shows little, and it's their changes between members that test them. The runs have a frozen core, and on our test molecules r²SCAN's 2p shifts of Al, Si, P and S were on average 6 to 7% larger than all-electron PySCF's, by up to 0.6 eV, and some metals' were off by as large a share or more. A small shift whose initial- and final-state parts nearly cancel can be off by a larger one. A member with unlike atoms of an element gives the sort that its note names. Unless the quantity names an element, that atom can be of another element from one member to the next, as the one that binds comes first. Outside metals each face has its own zero, its vacuum level, so a change of binding energy between faces includes that of their potentials, and spectra wouldn't show it as it stands. Members can differ in their site and coverage, and their own records have the known errors."], "members": [{"member": "bare monoclinic ZrO₂(-111)", "note": "1s of C in CH3S, bonded to 3 H and S; counted from free MeSH's C bonded to 3 H and S; its sort is unchecked against measurements", "r²SCAN": -1.54, "HSE06": -1.51, "PBEsol": -1.56}, {"member": "bare monoclinic HfO₂(-111)", "note": "1s of C in CH3S, bonded to 3 H and S; counted from free MeSH's C bonded to 3 H and S; its sort is unchecked against measurements", "r²SCAN": -1.45, "HSE06": -1.44, "PBEsol": -1.49}], "agreement": {"margin": 0.1, "all methods": {"on_each_member's_sign": {"agree": 2, "disagree": 0}, "on_each_pair's_order": {"agree": 0, "disagree": 0, "too_close_to_tell": 1}}, "HSE06 against r²SCAN": {"on_each_member's_sign": {"agree": 2, "disagree": 0}, "on_each_pair's_order": {"agree": 0, "disagree": 0, "too_close_to_tell": 1}, "mean_difference": 0.02, "mean_absolute_difference_as_percent_of_the_mean_size": 1.3, "mean_absolute_difference_in_changes_between_members_as_percent_of_their_mean_size": null}, "PBEsol against r²SCAN": {"on_each_member's_sign": {"agree": 2, "disagree": 0}, "on_each_pair's_order": {"agree": 0, "disagree": 0, "too_close_to_tell": 1}, "mean_difference": -0.03, "mean_absolute_difference_as_percent_of_the_mean_size": 2.0, "mean_absolute_difference_in_changes_between_members_as_percent_of_their_mean_size": null}}}, {"quantity": "shift from the substrate's own line, of a surface atom that the species has changed, in eV", "methods_and_checks": ["Plane-wave PAW DFT in VASP 6.6.1, as the difference of total energies with and without a core hole, corrected on a surface for the hole's periodic images. Each functional takes the same structure, which r²SCAN+rVV10 in our DFT code relaxed, mostly from a learned potential's proposal. Each element's binding energies are tied to one measured line, so the functionals' agreement on their size shows little, and it's their changes between members that test them. The runs have a frozen core, and on our test molecules r²SCAN's 2p shifts of Al, Si, P and S were on average 6 to 7% larger than all-electron PySCF's, by up to 0.6 eV, and some metals' were off by as large a share or more. A small shift whose initial- and final-state parts nearly cancel can be off by a larger one. A member with unlike atoms of an element gives the sort that its note names. Unless the quantity names an element, that atom can be of another element from one member to the next, as the one that binds comes first. Outside metals each face has its own zero, its vacuum level, so a change of binding energy between faces includes that of their potentials, and spectra wouldn't show it as it stands. Members can differ in their site and coverage, and their own records have the known errors."], "members": [{"member": "bare monoclinic ZrO₂(-111)", "note": "3d5/2 of surface Zr bonded to 6 O, and to S of the species; its sort is unchecked against measurements", "r²SCAN": -0.19, "HSE06": -0.2, "PBEsol": -0.19}, {"member": "bare monoclinic HfO₂(-111)", "note": "4f7/2 of surface Hf bonded to 6 O, and to S of the species; its sort is unchecked against measurements", "r²SCAN": -0.12, "HSE06": -0.12, "PBEsol": -0.11}], "agreement": {"margin": 0.1, "all methods": {"on_each_member's_sign": {"agree": 2, "disagree": 0}, "on_each_pair's_order": {"agree": 0, "disagree": 0, "too_close_to_tell": 1}}, "HSE06 against r²SCAN": {"on_each_member's_sign": {"agree": 2, "disagree": 0}, "on_each_pair's_order": {"agree": 0, "disagree": 0, "too_close_to_tell": 1}, "mean_difference": -0.005, "mean_absolute_difference_as_percent_of_the_mean_size": 3.2, "mean_absolute_difference_in_changes_between_members_as_percent_of_their_mean_size": null}, "PBEsol against r²SCAN": {"on_each_member's_sign": {"agree": 2, "disagree": 0}, "on_each_pair's_order": {"agree": 0, "disagree": 0, "too_close_to_tell": 1}, "mean_difference": 0.005, "mean_absolute_difference_as_percent_of_the_mean_size": 3.2, "mean_absolute_difference_in_changes_between_members_as_percent_of_their_mean_size": null}}}]}